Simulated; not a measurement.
{"property": "capture of carriers at a defect's level", "host": "Hf₀.₅Zr₀.₅O₂ in hafnia's polar orthorhombic form, with Hf and Zr in alternate (001) planes", "formula": "HfZrO4", "space_group": "Pc", "defect": "Mg on a site of Hf next to Y on a site of Hf", "symbol": "Mg_Hf–Y_Hf", "level": "(+1/0)", "series": ["Capture at the levels of Mg_Hf–Y_Hf in Hf₀.₅Zr₀.₅O₂ in hafnia's polar orthorhombic form, with Hf and Zr in alternate (001) planes", "Capture at the (+1/0) level of Mg_Hf in Hf₀.₅Zr₀.₅O₂ in hafnia's polar orthorhombic form, with Hf and Zr in alternate (001) planes, alone and with a neighbouring defect", "Capture at the (+1/0) level of Y_Hf in Hf₀.₅Zr₀.₅O₂ in hafnia's polar orthorhombic form, with Hf and Zr in alternate (001) planes, alone and with a neighbouring defect"], "method": "Every value is calculated by DFT, and not measured, in our plane-wave PAW DFT code. Each is under its method's name: the screened hybrid HSE06; DD-r²SCAN, which is r²SCAN with a share of 1/ε∞ = 0.205 of unscreened exact exchange; the middle-range hybrid HISS; or plain r²SCAN, whose gap is too narrow. The cell has 144 sites, on r²SCAN's lattice, with one mean-value k-point and smooth cutoffs centred on 510 eV (HSE06 and HISS) and 540 eV (DD-r²SCAN and r²SCAN). Each charge's start came from a search of many sites, shapes and spins in r²SCAN and HSE06, on an earlier build. HSE06 relaxed those starts. To find two states that a downhill path joins, one charge's structure is then given the other charge and relaxed. Each method relaxed both states at those spins, and followed each along the line through the minima, with closed shells kept unpolarised. Lower electronic states were searched for at both minima's structures, and not at the other points. The points take a looser SCF tolerance than the default, which moved a test's energy by under 0.2 meV. Where the carrier leaves its orbital on the defect, the difference of the two curves is extended as a straight line. Levels have Kumagai and Oba's correction (Phys. Rev. B 89, 195205), and count from that method's own band edges. The ions beyond the cell are added, as a second vibration that a point charge displaces, to the relaxation energies, Huang–Rhys factors, light, barriers and cross-sections. Cross-sections follow Alkauskas, Yan and Van de Walle (Phys. Rev. B 90, 075202), on each method's anharmonic curves. All take HSE06's electron–phonon coupling with the bands within 26 meV of the edge, uncorrected for the cell's charge, and a point charge's Sommerfeld factor at HSE06's harmonic mean mass. That analysis is by our own code. There is no spin–orbit coupling, dispersion term, vibrational entropy or narrowing of the gap by vibrations.", "lab_check": {"result": "This kind missed most of the marks that were set before it was compared with measurements. Only its levels passed. The figures are HSE06's, mostly for Si, Ge and GaN, and no gate oxide or silicon nitride was checked.", "levels": "Passed in HSE06 and DD-r²SCAN, and missed in the other two. 55 of 57 were found, and missed by 0.13 eV on average (10% of the gap), and by up to 0.67. DD-r²SCAN's missed by 0.13, HISS's by 0.18 and r²SCAN's by 0.28. Differences within a host missed by 0.14 eV, which is 90% of their mean size, though those over 0.2 eV had the right sign in 93% of pairs. The only three in oxides (Ga₂O₃ and ZnO) were all about 0.4 eV too shallow (34 to 71% of their depth). HSE06's gaps of GaN and AlN are 8% too narrow, and the other hybrids' 5 to 16% too wide. Oxides' gaps may be further off.", "relaxation_energies": "Missed. 20 were too large by 0.17 eV on average (53% of the measured mean), as an offset and not a factor, and the other hybrids' were larger still. In GaN about 0.07 eV of that comes from how the measured ones are defined. Changes within a host were good to 28%, and those over 0.1 eV had the right sign in 96% of pairs. Ten phonon energies were 37% too low, largely as they leave out the ions beyond the cell.", "light": "Missed. All 16 energies were too low, by 0.45 eV on average (17%; DD-r²SCAN's missed by 12% and HISS's by 11%) and by up to 1.3 in ZnO, though changes over 0.2 eV within a host all had the right sign. Ten widths in GaN were within 11% on average, but their order was unreliable.", "cross_sections": "Missed badly. 30 of 44 got a value. The 16 that release under three times their relaxation energy were off by a median factor of 10, and by up to 10⁵. The other 14 were off by a median factor of about 6,000, and by up to 10¹⁰ or more, nearly all too low, as were all 7 at attractive centres.", "barriers": "Missed. The cross-sections' own had a value for only 11, which missed by 0.02 eV on average, or as much as their size. Of the 16 classical barriers on the curves, 8 were under 0.1 eV, and the rest were 0.12 to 2.3 eV. So a high barrier or a small cross-section here doesn't show that the real capture is slow."}, "known_error": "A random sample, of 69 levels of 25 defects, was repeated in HSE06 in a cell about twice as large, at one k-point. In gaps over 2 eV the levels moved by 0.3% of the gap on average, the relaxation energies by 1.5% of their mean and the barriers by 5% of theirs. In narrower gaps those were 1.3%, 7% and 27%, the last mostly in a few cases. Cross-sections typically moved under twofold, but at worst by over 10⁵ (in Ge). By the later, fuller set of those repeats, about one in nine distances between the minima, and one in seven Huang–Rhys factors, moved by 10% or more. Searching 26 crossings in all coordinates changed their barriers by about 20% of their mean, and lowered 5 by over 0.1 eV. In a small cell, VASP's HSE06 repeated 172 sums of the two relaxation energies to 0.3% of their mean in the wider gaps, and to 0.5% in the narrower. In one more it ended in another electronic state, and was 55% higher. A barrier that rests on an extended curve is rough. Searching 61 defects again, with three times the random moves, found a lower state at 7 of their 183 stable charges (4%).", "definitions": "Q is the mass-weighted distance along the straight line from the higher charge's minimum (x = 0) to the lower's (x = 1). A charge's relaxation energy is its energy at the other's structure above its own minimum. Its phonon energy is from the cell's curvature along Q about that minimum, and its Huang–Rhys factor counts the phonons in its relaxation. A barrier on the curves is the least classical energy at which the two states meet, with the carrier at its band's edge. Tunnelling or a crossing off the line can make a real activation energy far lower, and a repulsive centre's field adds to it. Marcus's is (released − λ)²/4λ, for the mean relaxation energy λ, where the two are within twofold. A capture is inverted if it releases more than the final charge's relaxation energy. Light's energies are vertical ones, between the level and that band's edge. They're given where they lie in the gap and both charges keep the carrier on the defect, and don't show that it glows. A width is at half height, for a Gaussian. It takes one vibration along the line for all those in the cell, and so is narrower than they would give wherever soft and stiff ones both take part. A cross-section is for direct capture by many phonons alone, into one final structure, and is the coefficient over √(3kT/m), with the density-of-states mass. It leaves out capture through excited or hydrogen-like states, other vibrations, Auger capture and light, so a real one can be far larger. The carrier is taken to be in its band, though many oxides trap holes by themselves. A host's atom between the sites, with an empty site beside it, has sometimes just swung aside by about 1 Å, with its bonds whole. A small v is a vacancy.", "notes_with_values_in_HSE06_unless_they_name_another_method": ["In this host HSE06 traps a hole with no defect, about 0.35 eV from its band's edge. So a defect binds one only by as much as its level is deeper than that.", "Some of these results are doubtful; see the notes after them."], "band_gap_eV": {"HSE06": 5.62, "DD-r²SCAN": 6.33, "HISS": 6.49, "r²SCAN": 4.47}, "level_above_valence_band_eV": {"HSE06": 0.66, "DD-r²SCAN": 0.95, "HISS": 1.09, "r²SCAN": -0.1}, "distance_between_the_minima_u½Å": {"HSE06": 3.6, "DD-r²SCAN": 3.55, "HISS": 3.65, "r²SCAN": 3.04}, "longest_move_of_an_atom_Å": {"HSE06": 0.63, "DD-r²SCAN": 0.61, "HISS": 0.64, "r²SCAN": 0.51}, "part_of_each_relaxation_energy_from_ions_beyond_the_cell_eV": 0.29, "states": [{"charge": 1, "net_spin_μB": 2, "structure_in_HSE06": "One Y lies on a 7-fold site of Hf, with 8 O at 2.14 to 3.00 Å. One Mg lies 0.57 Å from a 7-fold site of Hf, with 6 O at 1.93 to 2.15 Å. Those two atoms are 4.19 Å apart. Of the host's other atoms, these have drawn together: O–O from 2.72 to 1.31 Å and O–Hf from 3.44 to 2.59 Å. Of the host's other atoms, these have drawn apart: Zr–O from 2.16 to 3.07 Å.", "relaxation_is_a_rough_one_from_an_extended_curve_in": "HSE06, DD-r²SCAN, HISS and r²SCAN", "relaxation_energy_eV": {"HSE06": 1.42, "DD-r²SCAN": 1.48, "HISS": 1.66, "r²SCAN": 0.83}, "phonon_energy_meV": {"HSE06": 27, "DD-r²SCAN": 28, "HISS": 28, "r²SCAN": 23}, "Huang_Rhys_factor": {"HSE06": 46.0, "DD-r²SCAN": 47.0, "HISS": 53.0, "r²SCAN": 27.0}}, {"charge": 0, "net_spin_μB": 1, "structure_in_HSE06": "One Y lies on a 7-fold site of Hf, with 7 O at 2.14 to 3.00 Å. One Mg lies 0.44 Å from a 7-fold site of Hf, with 6 O at 1.98 to 2.32 Å. Those two atoms are 4.08 Å apart. Of the host's other atoms, these have drawn together: O–O from 2.72 to 1.47 Å and O–Hf from 3.44 to 2.63 Å.", "relaxation_energy_eV": {"HSE06": 1.66, "DD-r²SCAN": 1.73, "HISS": 1.86, "r²SCAN": 1.22}, "phonon_energy_meV": {"HSE06": 37, "DD-r²SCAN": 38, "HISS": 39, "r²SCAN": 35}, "Huang_Rhys_factor": {"HSE06": 40.0, "DD-r²SCAN": 42.0, "HISS": 44.0, "r²SCAN": 30.0}}], "electron_capture": {"reaction": "Mg_Hf–Y_Hf(+1) + e⁻ → Mg_Hf–Y_Hf(0)", "centre": "attractive", "energy_released_eV": {"HSE06": 4.96, "DD-r²SCAN": 5.38, "HISS": 5.4, "r²SCAN": 4.57}, "barrier_rests_on_an_extended_curve_in": "HSE06, DD-r²SCAN, HISS and r²SCAN", "barrier_on_the_curves_eV": {"HSE06": "over 2.5", "r²SCAN": "over 2.5"}, "Marcus's_barrier_eV": {"HSE06": 1.9, "DD-r²SCAN": 2.22, "HISS": 1.89, "r²SCAN": "over 2.5"}, "emitted_light_eV": {"HSE06": 3.3, "DD-r²SCAN": 3.65, "HISS": 3.54, "r²SCAN": 3.35}, "its_width_at_0_K_eV": {"HSE06": 0.49, "DD-r²SCAN": 0.53, "HISS": 0.56, "r²SCAN": 0.46}, "doubts_on_the_cross_section": "An attractive centre often captures much faster through its hydrogen-like states.", "direct_multiphonon_cross_section_at_300_K_cm²": {"HSE06": "under 1e-24", "DD-r²SCAN": "under 1e-24", "HISS": "under 1e-24", "r²SCAN": "under 1e-24"}, "in_HSE06": {"coupling_eV_per_u½Å": 0.023, "coupling_taken_at": "Mg_Hf–Y_Hf(+1)", "Sommerfeld_factor_at_300_K": 9.2}}, "hole_capture": {"reaction": "Mg_Hf–Y_Hf(0) + h⁺ → Mg_Hf–Y_Hf(+1)", "centre": "neutral", "energy_released_eV": {"HSE06": 0.66, "DD-r²SCAN": 0.95, "HISS": 1.09, "r²SCAN": -0.1}, "barrier_rests_on_an_extended_curve_in": "HSE06, DD-r²SCAN and r²SCAN", "barrier_on_the_curves_eV": {"DD-r²SCAN": 0.06, "HISS": 0.06}, "Marcus's_barrier_eV": {"HSE06": 0.13, "DD-r²SCAN": 0.07, "HISS": 0.06, "r²SCAN": 0.31}, "absorbed_light_that_frees_the_carrier_eV": {"HSE06": 2.32, "DD-r²SCAN": 2.68, "HISS": 2.95, "r²SCAN": 1.12}, "direct_multiphonon_cross_section_at_300_K_cm²": {"HSE06": 1.4e-16, "DD-r²SCAN": 1.8e-15, "HISS": 1.6e-15, "r²SCAN": 1.1e-19}, "its_range_among_the_hybrids_in_decades": 1.1, "in_HSE06": {"coupling_eV_per_u½Å": 0.02, "coupling_taken_at": "Mg_Hf–Y_Hf(+1)", "Sommerfeld_factor_at_300_K": 1.0, "coefficient_at_300_K_cm³_per_s": 1e-09, "cross_section_cm²": {"150 K": 2.7e-17, "450 K": 3.2e-16}, "its_activation_energy_near_300_K_eV": 0.06}}, "agreement_between_methods": {"the_level_lies": {"in the gap's lower half": "HSE06, DD-r²SCAN and HISS", "outside the gap": "r²SCAN"}, "the_lower_barrier_on_the_curves_is": {"the hole's": "HSE06, DD-r²SCAN, HISS and r²SCAN"}, "the_electron's_capture_is": {"inverted": "HSE06, DD-r²SCAN, HISS and r²SCAN"}, "the_hole's_capture_is": {"not inverted": "HSE06, DD-r²SCAN, HISS and r²SCAN"}, "range_of_λ_among_the_hybrids_as_percent_of_its_mean": 13}, "atoms_in_HSE06": {"orbital_that_takes_the_carrier": "By Löwdin's projections at x = 0.5 and one k-point, which can make like atoms differ, it has 46% on O5 (mostly p) and 33% on O8 (mostly p), and 3% on the half of the atoms that is furthest from the defect.", "bonds_and_near_distances_that_change_most_Å_from_+1_to_0": ["Zr1–O8 3.070 → 2.382", "O8–O13 2.94 → 3.48", "O8–Zr2 3.195 → 2.941", "O8–Mg1 2.147 → 2.315", "O8–Hf1 2.329 → 2.165", "O8–O5 1.312 → 1.467", "Zr2–O5 2.425 → 2.277"], "columns": "atom | place at x = 0, in Å from the defect's middle | move to x = 1, in Å | moments at x = 0 and 1, in μB | Bader charges likewise", "nearest_atoms": ["Y1 | -1.32 1.62 0.06 | 0.02 -0.01 -0.01 | 0.01 0.00 | 2.27 2.27", "Mg1 | 1.32 -1.62 -0.06 | 0.02 0.14 -0.04 | 0.01 0.00 | 1.76 1.76", "O1 | -0.01 -2.12 1.26 | 0.02 0.03 -0.03 | 0.00 0.00 | -1.43 -1.43", "O2 | 2.58 -2.41 -1.37 | -0.03 -0.09 0.01 | 0.01 0.00 | -1.44 -1.44", "O3 | 2.67 -2.41 1.24 | 0.01 0.05 -0.02 | 0.01 0.01 | -1.43 -1.42", "O4 | -0.20 -2.14 -1.36 | 0.00 -0.01 -0.01 | 0.00 0.00 | -1.42 -1.41", "O5 | 1.29 0.36 -0.70 | 0.13 0.02 -0.08 | 0.47 0.00 | -0.44 -0.78", "O6 | -2.68 2.72 1.29 | 0.00 -0.01 -0.01 | 0.00 0.00 | -1.38 -1.38", "O7 | -2.04 -0.19 -0.81 | 0.01 0.00 0.00 | 0.00 0.00 | -1.39 -1.39", "O8 | 2.51 0.15 -0.26 | 0.36 -0.03 -0.51 | 0.43 0.00 | -0.47 -0.81", "O9 | -0.49 0.56 1.87 | -0.02 0.02 0.02 | 0.03 0.03 | -1.36 -1.36", "O10 | -0.03 2.88 -1.33 | -0.01 0.01 0.01 | 0.00 0.00 | -1.41 -1.42", "O11 | 0.03 3.06 1.28 | 0.00 0.00 0.01 | 0.00 0.00 | -1.39 -1.39", "O12 | -2.85 2.70 -1.33 | 0.00 0.00 0.00 | 0.00 0.00 | -1.38 -1.39", "O13 | 1.94 -0.18 2.61 | 0.01 0.01 -0.04 | 0.58 0.58 | -0.97 -0.97", "O14 | 2.02 -0.07 -3.26 | 0.00 0.02 -0.13 | 0.02 0.00 | -1.36 -1.35", "Zr1 | 3.79 -1.17 -2.71 | -0.08 0.06 0.09 | 0.01 0.00 | 2.71 2.74", "Zr2 | 1.18 1.71 -2.71 | 0.03 -0.05 0.06 | 0.01 0.00 | 2.71 2.73", "Hf1 | 4.12 1.81 0.02 | -0.04 -0.06 -0.03 | 0.01 0.00 | 2.75 2.77", "O15 | 3.21 -0.06 4.34 | -0.01 0.01 -0.01 | 0.34 0.33 | -1.16 -1.17"]}, "curves_in_HSE06": {"columns": "x | Q in u½Å | the cell's energy in eV above its own minimum, of Mg_Hf–Y_Hf(+1) | of Mg_Hf–Y_Hf(0). Brackets mark a point that the curve leaves out, as one charge's electrons are changing their state there or before it, and a dash one that wasn't obtained.", "points": ["-1.53 | -5.53 | 2.626 | –", "-1.15 | -4.16 | 1.427 | –", "-0.75 | -2.72 | 0.597 | –", "-0.35 | -1.26 | 0.131 | (1.856)", "0.00 | 0.00 | 0.000 | 1.375", "0.17 | 0.60 | 0.032 | 1.046", "0.33 | 1.20 | 0.129 | 0.719", "0.50 | 1.80 | 0.290 | 0.432", "0.67 | 2.40 | 0.502 | 0.205", "0.83 | 3.00 | (0.712) | 0.055", "1.00 | 3.60 | (0.800) | 0.000", "1.27 | 4.58 | (0.966) | 0.177", "1.49 | 5.36 | (1.414) | 0.643", "1.69 | 6.08 | (2.200) | 1.447", "1.88 | 6.77 | (3.385) | 2.649"]}, "host_crystal": {"primitive_cell_Å": ["0.0000 5.0511 0.0000", "-0.0077 0.0000 5.0781", "5.2654 0.0000 -0.0080"], "supercell_matrix": [[-2, 1, -1], [1, -2, -1], [-1, -2, 1]], "nearest_image_Å": 12.5, "means_over_directions_in_r²SCAN": {"optical_permittivity": 4.88, "static_permittivity": 23.6, "mean_longitudinal_optical_phonon_meV": 83}, "masses_of_one_band_and_valley_in_HSE06": {"electron": {"density_of_states": 1.8, "harmonic_mean": 1.8}, "hole": {"density_of_states": 2.5, "harmonic_mean": 1.7}}}, "notes_on_the_results": {"notes_with_values_in_HSE06_unless_they_name_another_method": ["The search for starts, in HSE06 or r²SCAN, met a state well under its own lowest Mg_Hf–Y_Hf(+1), at this charge or another, in which the host had rearranged further or another defect had formed. That state wasn't taken as a start.", "In the search for starts Mg_Hf–Y_Hf(+1) had another spin within 0.1 eV, so its spin is undecided.", "In r²SCAN the search's lowest Mg_Hf–Y_Hf(+1) had a net spin of 0 μB, but that method's values here are at HSE06's spin.", "The search for starts, in HSE06 or r²SCAN, met a state well under its own lowest Mg_Hf–Y_Hf(0), at this charge or another, in which the host had rearranged further or another defect had formed. That state wasn't taken as a start.", "In HSE06, DD-r²SCAN and r²SCAN the carrier changes its orbital on the defect between the minima. The curves keep to one orbital, so barriers beyond that change are less sure.", "In HSE06, DD-r²SCAN and HISS an atom moves by over 0.6 Å, so one straight vibration describes the change only roughly.", "In r²SCAN the level lies outside the gap, so one of the two charges would give up its carrier to a band.", "With no defect, this host traps two holes in HSE06 as an O–O bond, and this level is little deeper than that, if at all. "]}, "run_times": ["HSE06 relaxation and search for lower electronic states in our DFT code, 3 runs (144 atoms): 34 to 74 s each on one H100.", "HSE06 in our DFT code: both charges' relaxations, the points of both curves, and the searches for lower electronic states (144 atoms): 357 s on one H100.", "HSE06 relaxation of the perfect supercell, and band edges in the primitive cell, in our DFT code (144 atoms): 24 s on one H200.", "HSE06 electron–phonon couplings with the band edges in our DFT code (144 atoms): 104 s on one H100.", "DD-r²SCAN in our DFT code: both charges' relaxations, the points of both curves, and the searches for lower electronic states (144 atoms): 477 s on one H100.", "DD-r²SCAN relaxation of the perfect supercell, and band edges in the primitive cell, in our DFT code (144 atoms): 24 s on one H200.", "HISS in our DFT code: both charges' relaxations, the points of both curves, and the searches for lower electronic states (144 atoms): 418 s on one H100.", "HISS relaxation of the perfect supercell, and band edges in the primitive cell, in our DFT code (144 atoms): 34 s on one H200.", "r²SCAN in our DFT code: both charges' relaxations, the points of both curves, and the searches for lower electronic states (144 atoms): 1,864 s on 32 vCPUs (Intel Xeon 6975P-C).", "r²SCAN relaxation of the perfect supercell, and band edges in the primitive cell, in our DFT code (144 atoms): 17 s on 32 vCPUs (AMD EPYC)."]}